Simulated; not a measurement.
{"formula": "CaCuAg", "space_group": "P-6m2", "property": "relaxed structure and formation energy", "method": {"name": "r²SCAN", "program": "dft", "known_error": "On alloys and other crystals with few anions or none in our tests, it missed measured formation enthalpies by 0.05 eV per atom and volumes by 1.5% on average. Its competing phases and elements may have used any of our builds. Put on one zero, their energies agreed within 0.13 meV per atom in nine of ten, but about one magnetic run in fifty ended in another state."}, "notes": ["A learned potential took the relaxation's first steps, and DFT finished it. No distortion of lower symmetry was looked for, except any that an order of spins or orbitals brings, so the crystal may be unstable against one.", "The hull is built from a list of measured and predicted phases of these elements, in the same method. Most of those were relaxed by a learned potential and then loosely by DFT, which in a few left the potential's cell as it was.", "In our tests the cohesive energies of 22 transition metals missed by 0.4 eV per atom on average, and a compound carries its elements' errors in proportion.", "The states at the Fermi level are averaged over about 0.1 eV.", "The formation energy is relative to fcc Ca, fcc Cu and fcc Ag.", "Our list of phases has no other structure of this formula, so none was compared."], "structure": {"cell": {"a": 4.441, "c": 3.76}, "sites": [["Ca", "1a", 0, 0, 0], ["Cu", "1d", "1/3", "2/3", 0.5], ["Ag", "1f", "2/3", "1/3", 0.5]], "relaxed_in": "r²SCAN", "before_relaxation": {"source": "a calculated one from the Alexandria database", "space_group": "P-6m2", "cell": {"a": 4.524, "c": 3.715}, "sites": [["Ca", "1a", 0, 0, 0], ["Cu", "1d", "1/3", "2/3", 0.5], ["Ag", "1f", "2/3", "1/3", 0.5]]}}, "values": {"formation_energy_eV_per_atom": -0.137, "energy_above_hull_meV_per_atom": 88, "cohesive_energy_eV_per_atom": 3.09, "band_gap_eV": 0.0, "states_at_fermi_level_per_eV_per_atom": 0.37, "unenhanced_sommerfeld_coefficient_mJ_per_K2_per_mol_of_atoms": 0.88, "density_g_per_cm3": 5.47, "volume_Å3_per_atom": 21.41, "magnetic_order": "none", "dimensions_of_bonding": 3, "is_polar": false, "nearest_neighbours_Å": {"Cu–Ag": 2.56, "Ca–Cu": 3.18}, "neighbours": {"Ca": "6 Cu at 3.18 Å, 6 Ag at 3.18 Å and 2 Ca at 3.76 Å", "Cu": "3 Ag at 2.56 Å and 6 Ca at 3.18 Å", "Ag": "3 Cu at 2.56 Å and 6 Ca at 3.18 Å"}, "shortest_distances_of_other_pairs_Å": {"Cu–Cu": 3.76, "Ag–Ag": 3.76}, "lowest_mixture_of_other_formulas": [{"formula": "CaAg", "space_group": "Cmcm", "share_of_atoms": 0.4, "formation_energy_eV_per_atom": -0.306, "structure_is_from": "the Materials Project"}, {"formula": "CaCu5", "space_group": "P6/mmm", "share_of_atoms": 0.4, "formation_energy_eV_per_atom": -0.115, "structure_is_from": "the Materials Project"}, {"formula": "CaAg2", "space_group": "Imma", "share_of_atoms": 0.2, "formation_energy_eV_per_atom": -0.28, "structure_is_from": "the Materials Project"}], "energy_above_that_mixture_meV_per_atom": 88}, "notes_on_the_results": {"notes": ["No lower state came from starting with parallel spins."]}, "run_times": {"relaxation_and_ground_state": ["The learned potential PET-MAD, first guess at the structure, which DFT may not use (3 atoms): 10 s on 4 vCPUs (Intel Xeon).", "r²SCAN single point, 4 runs (3 atoms): from 12 s (640 k-points, light settings) to 19 s (640 k-points, spin-polarised, light settings) on 4 vCPUs (Intel Xeon), summing to 61 s.", "r²SCAN relaxation (3 atoms, 810 k-points, 4 steps): 15 s on 4 vCPUs (Intel Xeon).", "r²SCAN relaxation (3 atoms, 4,050 k-points, 6 steps): 15 s on 16 vCPUs (Intel Xeon).", "r²SCAN single point with band energies (3 atoms, 891 k-points, bands at 282 k-points): 14 s on 4 vCPUs (Intel Xeon).", "Together these used 11 vCPU-minutes."]}}